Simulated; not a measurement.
{"formula": "Mo6Co6C", "space_group": "Fd-3m", "property": "vacancy", "of": {"defect": "Co vacancy", "site": ["Co", "32e", 0.2051, 0.2051, 0.2051], "charge": 0}, "method": {"name": "r²SCAN supercell, relaxed in a fixed cell", "program": "dft", "known_error": "In 25 pure metals the vacancy's energy was 0.3 eV from the measured one on average and up to 1.1 eV off; no alloy or metallic compound was checked, and of magnetic compounds only two oxides, whose O vacancies were 0.3 and 0.9 eV too high."}, "notes": ["It is in a ferromagnetic supercell of 104 atoms that repeats every 10.9 Å.", "An element's sites are numbered in the order in which the structure lists them.", "The remaining notes are on the crystal's structure and ground state.", "r²SCAN puts the magnetic metals Cr, Fe and Co too low in energy beside many of their compounds, so one that has been made can seem unstable, most of all where that element is among its competing phases.", "r²SCAN can give a metal moments that are too large, or that the real one lacks, and can choose the wrong order."], "caution": "Some of these results are doubtful; see the notes after them.", "values": {"formation_energy_with_its_atom_put_in_its_element_eV": 1.59, "the_same_with_no_atom_moved_eV": 1.84, "element_as": "ferromagnetic fcc Co (space group Fm-3m, lower in r²SCAN than its usual form)", "change_of_net_moment_muB": -1.8}, "structure": {"origin_choice": 2, "cell": {"a": 10.887}, "sites": [["Mo", "48f", 0.429, 0.125, 0.125], ["Co", "16c", 0, 0, 0], ["Co", "32e", 0.2051, 0.2051, 0.2051], ["C", "8b", 0.375, 0.375, 0.375]], "relaxed_in": "r²SCAN", "starting_structure": "a calculated one from the Materials Project"}, "ground_state": {"method": "r²SCAN", "program": "dft", "energy_above_hull_meV_per_atom": 33, "magnetic_order": "ferromagnetic"}, "notes_on_the_results": {"notes": ["Of the sites that DFT relaxed, the cheapest is Co2.", "Relaxing moves the nearest atoms: 6 Co by 0.08 Å inwards on average; 6 Mo by 0.01 Å inwards on average.", "A learned potential (PET-OMat) gave DFT its first guesses, and found no other low minimum by pushing the atoms around this vacancy. Also relaxed: Co1, 0.06 eV higher (its largest move is Co's 0.21 Å).", "The crystal lies above a mixture that has elemental Co, so Co's chemical potential in it may be above the element's, which would raise the energy by as much."]}, "run_times": {"this_property": ["The learned potential PET-OMat, relaxations of a supercell with a vacancy (103 atoms, 2 defect positions): 60 s on 16 vCPUs (AMD EPYC).", "r²SCAN relaxation in a fixed cell, 3 runs (3×3×3 k-mesh, spin-polarised): from 2.2 min (103 atoms, 5 steps) to 4.6 min (104 atoms, 4 steps) on 16 vCPUs (AMD EPYC), summing to 10 min.", "r²SCAN single point, 5 runs (spin-polarised): from 26 s (26 atoms, 432 k-points) to 7.6 min (103 atoms, 108 k-points) on 16 vCPUs (AMD EPYC), summing to 16 min.", "r²SCAN single point (26 atoms, 108 k-points, spin-polarised): 23 s on 4 vCPUs (AMD EPYC).", "Together these used 7.2 vCPU-hours.", "Its runs, timed or not, include those on the perfect crystal, but not any shared ones behind its element's energy."]}}